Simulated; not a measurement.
{"formula": "K4Ge(P2S6)2", "space_group": "C2/c", "property": "relaxed structure and ground state", "method": {"name": "r²SCAN0", "program": "dft", "in_general": "The crystal is relaxed with density functional theory in a plane-wave PAW code, using r²SCAN0, a hybrid of r²SCAN with a quarter of exact exchange, with spin. DFT starts from a learned potential's guess (PET-MAD or PET-OMat) where that lies near the starting structure, and from the starting structure too where the guess goes far. A few collinear magnetic orders are tried wherever a moment survives, and the relaxation keeps the starting symmetry unless such an order lowers it. All this is at 0 K, for perfectly ordered crystals, without zero-point energy, spin–orbit coupling, a Hubbard U or long-range dispersion forces. Here r²SCAN relaxes each crystal first and searches its magnetic orders. r²SCAN0 then relaxes it again on a coarser k-mesh, and its energy is corrected to the usual mesh by the change that r²SCAN shows between the two. In HSE06, where we tested it, that leaves an error of about 2 meV per atom in an insulator, and up to 20 in a metal. Where both functionals give a crystal no moments and a gap of over 0.15 eV, and r²SCAN shows that the coarser mesh displaces its structure, that is corrected in the same way.", "caveats": ["Here k is in the reciprocal axes of the conventional cell. r²SCAN0 is meant for wide gaps. In our tests, those that it put under 5 eV were 0.8 eV too wide on average."]}, "structure": {"cell": {"a": 12.342, "b": 7.954, "c": 23.33, "beta": 100.78}, "sites": [["K", "8f", 0.1018, 0.0811, 0.1823], ["K", "8f", 0.1867, 0.4803, 0.5444], ["Ge", "4e", 0, 0.5381, 0.25], ["P", "8f", 0.0977, 0.2926, 0.874], ["P", "8f", 0.1458, 0.4357, 0.3829], ["S", "8f", 0.0384, 0.3078, 0.4175], ["S", "8f", 0.0609, 0.3249, 0.6802], ["S", "8f", 0.0785, 0.2119, 0.9503], ["S", "8f", 0.1396, 0.3762, 0.2921], ["S", "8f", 0.1932, 0.1649, 0.8301], ["S", "8f", 0.1988, 0.077, 0.5782]], "relaxed_in": "r²SCAN0", "starting_structure": "a measured one from the Crystallography Open Database", "before_relaxation": {"space_group": "C2/c", "cell": {"a": 12.169, "b": 7.838, "c": 23.185, "beta": 100.19}, "sites": [["K", "8f", 0.0974, 0.0821, 0.1841], ["K", "8f", 0.1862, 0.4786, 0.5458], ["Ge", "4e", 0, 0.5367, 0.25], ["P", "8f", 0.0955, 0.2906, 0.874], ["P", "8f", 0.1473, 0.4357, 0.3834], ["S", "8f", 0.0406, 0.3019, 0.4192], ["S", "8f", 0.0655, 0.3275, 0.6797], ["S", "8f", 0.0764, 0.2097, 0.9511], ["S", "8f", 0.1413, 0.3722, 0.2922], ["S", "8f", 0.1899, 0.159, 0.8285], ["S", "8f", 0.1951, 0.0711, 0.5783]]}}, "values": {"volume_Å3_per_atom": 26.78, "density_g_per_cm3": 2.18, "formation_energy_eV_per_atom": -0.822, "band_gap_eV": 4.3, "least_direct_gap_eV": 4.36, "magnetic_order": "none"}, "measured": ["Measured at an unlisted temperature: a = 12.169 Å, b = 7.838 Å, c = 23.185 Å and β = 100.19° (Morris et al., Journal of the American Chemical Society, 2012; COD 4119038). The relaxed volume is 3.4% larger. In the measured cell, the relaxed fractional coordinates put every atom within 0.08 Å of its measured place."], "notes_on_the_results": {"notes": ["Relaxed K₄Ge(P₂S₆)₂: space group C2/c, 42 atoms in the primitive cell, 26.78 Å³ per atom, 2.18 g/cm³", "Neighbours: K1 has 8 S at 3.16 to 3.94 Å [2 more S at 4.10 to 4.17 Å]. K2 has 10 S (7 at 3.30 to 3.50 and 3 at 3.93 to 4.05 Å) [2 more S at 4.81 to 4.91 Å]. Ge has 4 S (2 at 2.21 and 2 at 2.23 Å) [GeS₄ tetrahedron, angles 106 to 121°]. P1 and P2 have 3 S at 1.95 to 2.16 Å and 1 P at 2.24 Å. S1 and S6 have 1 P at 1.96 Å and 3 K at 3.16 to 3.50 Å. S2 has 1 P at 2.14 Å, 1 Ge at 2.21 Å (P–S–Ge 95°) and 2 K at 3.27 and 3.98 Å. S3 and S5 have 1 P at 1.95 to 1.98 Å and 3 K (2 at 3.29 to 3.42 and 1 at 3.93 to 3.94 Å). S4 has 1 P at 2.16 Å, 1 Ge at 2.23 Å (P–S–Ge 101°) and 3 K (1 at 3.44, 1 at 3.53 and 1 at 3.93 Å). The shortest K–P distance is 3.73 Å.", "Formation energy: −0.822 eV per atom, from bcc K (space group Im-3m), Ge (space group Fd-3m), black P (space group Cmce; measured enthalpies usually start from red P or else from white P, which lies higher) and orthorhombic S₈ (space group Fddd).", "Magnetism: no moments.", "r²SCAN had relaxed the crystal to 26.76 Å³ per atom.", "Band gap (r²SCAN0): 4.30 eV, indirect, from a point near k = (0.46, 0.04, −0.63) to a point near k = (0, 0.17, 0). At their nearest, the two edges' k-points lie 0.28 Å⁻¹ apart. The least direct gap is 4.36 eV, at Γ. On this structure r²SCAN's gap is 2.65 eV, and its least direct gap is 2.70 eV. Here k is in the reciprocal axes of the conventional cell. r²SCAN0 is meant for wide gaps. In our tests, those that it put under 5 eV were 0.8 eV too wide on average."]}, "run_times": {"this_calculation": ["The learned potential PET-MAD, first guess at the structure, which DFT may not use (42 atoms): 14 s on 4 vCPUs (AMD EPYC).", "r²SCAN single point, 3 runs (42 atoms): from 13 s to 35 s (both of those: 36 k-points) on 16 vCPUs, summing to 70 s.", "r²SCAN single point (42 atoms, 9 k-points): 15 s on 4 vCPUs (AMD EPYC).", "r²SCAN relaxation (42 atoms, 12 k-points, 6 steps): 21 s on 16 vCPUs (AMD EPYC).", "r²SCAN0 relaxation (42 atoms, 9 k-points, 10 steps): 1.7 min on 32 vCPUs (AMD EPYC).", "r²SCAN single point with band energies, 2 runs (42 atoms, 9 k-points): 15 s (bands at 25 k-points) and 24 s (bands at 37 k-points) on 16 vCPUs (AMD EPYC).", "r²SCAN0 single point with band energies (42 atoms, 9 k-points, bands at 2 k-points): 82 s on 32 vCPUs (Intel Xeon).", "Together these used 2.2 vCPU-hours."]}}